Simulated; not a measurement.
{"formula": "Ca2Ag3AlSn4", "space_group": "P-4m2", "property": "electric field gradients and quadrupole couplings", "method": {"name": "r²SCAN", "program": "dft", "known_error": "In our tests on 74 crystals, 83 quadrupole couplings of various elements lay typically 10% from the measured ones, and within 25% four times in five, though small ones can be far off."}, "notes": ["The gradients are for atoms at rest. Vzz is the tensor's principal value of largest size. A coupling is the size of eQVzz/h, for the isotope's tabulated quadrupole moment Q (Stone, IAEA, INDC(NDS)-0833, 2021). A site's number counts its element's sites in the structure's order.", "Spin–orbit coupling is left out, which can move the gradients at and beside Sn. In our tests it moved some heavy elements' by next to nothing, and Bi's in Bi₂Se₃ by over half."], "caution": "Some of these results are doubtful; see the notes after them.", "structure": {"cell": {"a": 4.43, "c": 12.303}, "sites": [["Ca", "2g", 0, 0.5, 0.2495], ["Ag", "1a", 0, 0, 0], ["Ag", "2g", 0, 0.5, 0.6458], ["Al", "1b", 0.5, 0.5, 0], ["Sn", "1c", 0.5, 0.5, 0.5], ["Sn", "1d", 0, 0, 0.5], ["Sn", "2g", 0, 0.5, 0.8621]], "relaxed_in": "r²SCAN", "starting_structure": "a calculated one from the Alexandria database"}, "values": {"sites": {"Ca": {"Vzz_1e21_V_per_m2": 1.12, "asymmetry": 0.21, "isotope": "43Ca", "quadrupole_coupling_size_MHz": 1.1, "highest_NQR_line_MHz": 0.235}, "Ag1": {"Vzz_1e21_V_per_m2": -3.52, "asymmetry": 0.0}, "Ag2": {"Vzz_1e21_V_per_m2": -5.7, "asymmetry": 0.19}, "Al": {"Vzz_1e21_V_per_m2": -1.04, "asymmetry": 0.0, "Vzz_axis": "along c", "isotope": "27Al", "quadrupole_coupling_size_MHz": 3.68, "highest_NQR_line_MHz": 1.11}, "Sn1": {"Vzz_1e21_V_per_m2": -13.5, "asymmetry": 0.0}, "Sn2": {"Vzz_1e21_V_per_m2": -14.1, "asymmetry": 0.0}, "Sn3": {"Vzz_1e21_V_per_m2": -5.18, "asymmetry": 0.15}}}, "ground_state": {"method": "r²SCAN", "program": "dft", "energy_above_hull_meV_per_atom": 43, "magnetic_order": "none"}, "notes_on_the_results": {"notes": ["By Löwdin's projections, Al's p orbital along the axis of Vzz holds 0.77 electrons, and the two across it 0.72 each on average. These counts move charge from anions to cations, so they compare only between sites with like neighbours, and to about 0.03 electron. In our tests an imbalance of under 0.2 electron followed the gradient poorly.", "At Ca, Ag1, Ag2, Sn1, Sn2 and Sn3, a coarser mesh of k-points may change the gradient by up to a quarter, or by 0.04 × 10²¹ V/m² where it is small."]}, "run_times": {"this_property": ["r²SCAN single point with electric field gradients, 2 runs (10 atoms): 14 s (768 k-points) and 29 s (1,690 k-points) on 16 vCPUs (AMD EPYC).", "r²SCAN single point (10 atoms, 384 k-points): 51 s on 4 vCPUs (AMD EPYC).", "Together these used 15 vCPU-minutes."]}}